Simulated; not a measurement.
{"formula": "Ce2I3Cl3", "space_group": "P-6", "property": "Bader charges", "method": {"name": "r²SCAN+U (U = 1 eV on Ce), with Bader's analysis of the density", "program": "our DFT code", "known_error": "In our tests on over 100 crystals, our DFT code's and VASP's mean charges of an element differed by 0.01 e in the median, and by about 0.3 e at most, in perchlorates, where our DFT code's match a calculation with all the electrons."}, "notes": ["Sites are numbered by element in the order of the structure's list, and are given only where an element's atoms differ by 0.05 e or more.", "A Bader charge is not an oxidation state: in a salt it's usually smaller, and in an alloy it also counts how the atoms share the space.", "Our own script averages the atoms' charges, and gives any maximum of the density on a bond between two like atoms of a non-metal or metalloid to those atoms.", "The values leave out spin–orbit coupling.", "The remaining notes are on the crystal's structure and ground state.", "In our tests on UO₂, CeO₂ and CeF₃, the gap in r²SCAN+U was about 1 to 3 eV too narrow (against the measured gaps in Chen and Kaltsoyannis, J. Phys. Chem. C 126, 11426, 2022; Lukens et al., Chemical Science, 2023; and Itoh et al., Journal of Luminescence, 2009).", "With spin–orbit coupling a gap in r²SCAN+U is usually too narrow, so it needn't be nearer the real one than the gap without.", "r²SCAN+U can choose the wrong magnetic order, or give one to a crystal that really has none."], "caution": "The crystal's structure or ground state is in some doubt; see the notes after the results.", "values": {"mean_charges_e": {"Ce": 2.0, "I": -0.58, "Cl": -0.75}, "charges_of_unlike_sites_e": {"Ce1": 2.06, "Ce2": 1.93}, "mean_basin_volumes_Å3": {"Ce": 20.6, "I": 43.0, "Cl": 27.1}}, "structure": {"cell": {"a": 8.19, "c": 4.427}, "sites": [["Ce", "1a", 0, 0, 0], ["Ce", "1d", "1/3", "2/3", 0.5], ["I", "3j", 0.0093, 0.4191, 0], ["Cl", "3k", 0.0095, 0.7681, 0.5]], "relaxed_in": "r²SCAN+U (U = 1 eV on Ce)", "starting_structure": "a calculated one from the Open Quantum Materials Database"}, "ground_state": {"method": "r²SCAN+U", "program": "our DFT code", "energy_above_hull_meV_per_atom": 29, "magnetic_order": "ferromagnetic", "kind_of_order_is_decided_in_this_method": false}, "notes_on_the_results": {"notes": ["The basins leave out 2% of the cell, where the density is under 0.001 electrons per bohr³.", "The remaining notes are on the crystal's structure and ground state.", "The magnetic order is undecided, since the lowest states are too close to rank with confidence.", "The gap depends on the order: in r²SCAN+U and on the same k-points, another state, with opposed spins and no net moment, has a gap that is 0.12 eV wider."]}, "run_times": {"this_property": ["Our DFT code, r²SCAN+U single point with Bader charges (8 atoms, 162 k-points, spin-polarised): 4.4 min on 4 vCPUs (Intel Xeon)."]}}